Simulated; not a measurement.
{"formula": "PdCu14Si", "space_group": "Amm2", "property": "orbital make-up of the electronic states", "method": {"name": "r²SCAN, with Löwdin's projections of the states", "program": "our DFT code", "known_error": "In our tests on 61 crystals, our DFT code and VASP agreed within 0.05 eV on a centre and 1 point on a share nine times in ten, but another choice of orbitals often changes a share by 10 to 60% of itself, and typically moves a centre by 0.1 eV, or by 0.3 for an early metal's d and 0.7 for a metal's p."}, "notes": ["Our DFT code projects the states on free atoms' orbitals, made orthogonal by Löwdin's method, and our own script averages over energy, so counts and shares are approximate.", "A shell's centre is the mean energy of the middle 80% of its filled states, over all its element's atoms, and its marks are the means around their 10% and 90% points. Its count includes its share of the bonds, so a formally empty shell has one too.", "Energies are from the Fermi level, and states are counted down to −12 eV, or −17 for Si 3p. A shell may have gaps between its marks, so its centre is a mean and needn't be a level. Weight in a distant band can pull a mark far out, and the centre too.", "Densities of states are of both spins, and are converged to about 5%, except beside narrow peaks and in dips. Those at the Fermi level are averaged over about 0.1 eV, so beside a steep edge they take in its tail."], "caution": "Some of these results are doubtful; see the notes after them.", "values": {"filled_shells": {"Pd 4d": {"electrons_per_atom": 9.4, "centre_eV": -3.84, "lower_mark_eV": -5.9, "upper_mark_eV": -1.6}, "Cu 3d": {"electrons_per_atom": 9.8, "centre_eV": -3.07, "lower_mark_eV": -4.7, "upper_mark_eV": -1.8}, "Si 3p": {"electrons_per_atom": 3.3, "centre_eV": -4.68, "lower_mark_eV": -7.4, "upper_mark_eV": -0.7}}, "states_at_the_fermi_level_per_eV_per_atom": 0.31, "mean_states_per_eV_per_atom_in_ranges_from_the_fermi_level": {"−1.5 to 0 eV": 0.37, "−0.3 to 0 eV": 0.29, "0 to 0.3 eV": 0.3, "0 to 1.5 eV": 0.27}, "shares_at_the_fermi_level_percent": {"Cu 3d": 30, "Si 3p": 11, "Pd 4d": 5, "the rest": 55}, "states_at_the_fermi_level_per_eV_per_atom_of_its_element": {"Pd 4d": 0.25, "Cu 3d": 0.11, "Si 3p": 0.53}}, "structure": {"cell": {"a": 8.357, "b": 5.045, "c": 8.901}, "sites": [["Pd", "2a", 0, 0, 0], ["Cu", "2b", 0.5, 0, 0.1771], ["Cu", "2b", 0.5, 0, 0.6742], ["Cu", "4c", 0.2469, 0, 0.3408], ["Cu", "4c", 0.2591, 0, 0.8379], ["Cu", "4d", 0, 0.2494, 0.7509], ["Cu", "4e", 0.5, 0.2474, 0.4256], ["Cu", "8f", 0.2543, 0.2477, 0.5907], ["Si", "2a", 0, 0, 0.503]], "relaxed_in": "r²SCAN", "starting_structure": "a calculated one from the Alexandria database"}, "ground_state": {"method": "r²SCAN", "program": "our DFT code", "energy_above_hull_meV_per_atom": 29, "magnetic_order": "none"}, "notes_on_the_results": {"notes": ["Within 1.5 eV of the Fermi level the density of states, per eV and atom and averaged over about 0.1 eV, is highest (0.78) at the lower end of that range. Within 1.5 eV of the Fermi level it is lowest (0.23) at +1.45 eV.", "The rest of the states lies in shells that aren't named, such as most elements' outer s, or in no orbital, as between the atoms. At the Fermi level it is so large that the named shells are a poor description. Most metals' empty p shells aren't projected on, so their neighbours' counts and shares take in part of that weight."]}, "run_times": {"this_property": ["Our DFT code, r²SCAN single point with density of states (16 atoms, 320 k-points, 1,800-point k-mesh for the density of states): 3.1 min on 16 vCPUs (Intel Xeon)."]}}